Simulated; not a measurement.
{"formula": "Hf2Mo4Ga3C3", "space_group": "C2/c", "property": "orbital make-up of the electronic states", "method": {"name": "r²SCAN, with Löwdin's projections of the states", "program": "our DFT code", "known_error": "In our tests on 61 crystals, our DFT code and VASP agreed within 0.05 eV on a centre and 1 point on a share nine times in ten, but another choice of orbitals often changes a share by 10 to 60% of itself, and typically moves a centre by 0.1 eV, or by 0.3 for an early metal's d and 0.7 for a metal's p."}, "notes": ["Our DFT code projects the states on free atoms' orbitals, made orthogonal by Löwdin's method, and our own script averages over energy, so counts and shares are approximate.", "A shell's centre is the mean energy of the middle 80% of its filled states, over all its element's atoms, and its marks are the means around their 10% and 90% points. Its count includes its share of the bonds, so a formally empty shell has one too.", "Energies are from the Fermi level, and states are counted down to −17 eV. A shell may have gaps between its marks, so its centre is a mean and needn't be a level. Weight in a distant band can pull a mark far out, and the centre too.", "Densities of states are of both spins, and are converged to about 5%, except beside narrow peaks and in dips. Those at the Fermi level are averaged over about 0.1 eV, so beside a steep edge they take in its tail.", "The rest of the states lies in shells that aren't named, such as most elements' outer s, or in no orbital, as between the atoms. Most metals' empty p shells aren't projected on, so their neighbours' counts and shares take in part of that weight.", "These states are calculated without spin–orbit coupling, which would split Hf 5d."], "structure": {"cell": {"a": 9.368, "b": 5.433, "c": 13.578, "beta": 103.63}, "sites": [["Hf", "8f", 0.0473, 0.0828, 0.8944], ["Mo", "8f", 0.1108, 0.4162, 0.081], ["Mo", "8f", 0.2226, 0.4183, 0.4189], ["Ga", "4e", 0, 0.4996, 0.25], ["Ga", "8f", 0.2056, 0.1195, 0.2498], ["C", "4c", 0.25, 0.25, 0], ["C", "8f", 0.0818, 0.244, 0.5001]], "relaxed_in": "r²SCAN", "starting_structure": "a calculated one from the Open Quantum Materials Database"}, "values": {"filled_shells": {"Hf 5d": {"electrons_per_atom": 2.9, "centre_eV": -3.4, "lower_mark_eV": null, "upper_mark_eV": -0.7}, "Mo 4d": {"electrons_per_atom": 5.1, "centre_eV": -3.44, "lower_mark_eV": -7.7, "upper_mark_eV": -0.6}, "Ga 4s": {"electrons_per_atom": 1.1, "centre_eV": -6.97, "lower_mark_eV": -9.5, "upper_mark_eV": -3.5}, "Ga 4p": {"electrons_per_atom": 2.2, "centre_eV": -3.48, "lower_mark_eV": -7.9, "upper_mark_eV": -1.2}, "C 2p": {"electrons_per_atom": 3.1, "centre_eV": -5.1, "lower_mark_eV": -6.6, "upper_mark_eV": -3.0}}, "states_at_the_fermi_level_per_eV_per_atom": 0.46, "mean_states_per_eV_per_atom_in_ranges_from_the_fermi_level": {"−1.5 to 0 eV": 0.42, "−0.3 to 0 eV": 0.43, "0 to 0.3 eV": 0.56, "0 to 1.5 eV": 0.48}, "shares_at_the_fermi_level_percent": {"Mo 4d": 65, "Hf 5d": 14, "Ga 4p": 9, "C 2p": 6, "Ga 4s": 2, "the rest": 4}, "states_at_the_fermi_level_per_eV_per_atom_of_its_element": {"Hf 5d": 0.39, "Mo 4d": 0.9, "Ga 4s": 0.031, "Ga 4p": 0.17, "C 2p": 0.12}}, "ground_state": {"method": "r²SCAN", "program": "our DFT code", "energy_above_hull_meV_per_atom": 54, "magnetic_order": "none"}, "notes_on_the_results": {"notes": ["Part of Hf 5d lies far down, among the s bands, which pull its lower mark down to −8.9 eV, so that isn't given as a value.", "Within 1.5 eV of the Fermi level the density of states, per eV and atom and averaged over about 0.1 eV, is highest (0.62) at −1.10 eV. Within 1.5 eV of the Fermi level it is lowest (0.22) at −1.40 eV."]}, "run_times": {"this_property": ["Our DFT code, r²SCAN single point with density of states (24 atoms, 8×8×8 k-mesh, 14×14×14 k-mesh for the density of states): 3.1 min on 16 vCPUs (AMD EPYC)."]}}